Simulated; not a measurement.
{"formula": "Ag2MnAuBr6", "space_group": "R3", "property": "magnetic ground state among collinear orders", "method": {"name": "r²SCAN+U+rVV10 (U = 1.7 eV on Mn)", "program": "dft", "known_error": "On oxides and halides with a U in our tests, it told rightly whether a magnet has a net moment or is an antiferromagnet in 158 of 184, missed measured ordered moments by 0.3 μB on average, and gave an order to 10 of 11 that really have none. Its competing phases and elements may have used any of our builds. Put on one zero, their energies agreed within 0.13 meV per atom in nine of ten, but about one magnetic run in fifty ended in another state."}, "notes": ["The moments are spins alone, and a site's is that within a sphere whose radius is about 0.4 of its atom's shortest bond.", "A label such as Ag1 counts that element's sites, in the structure's order.", "The values with spin–orbit coupling rest on a further run, with no atom moved and the spins started along c. All the others leave it out.", "The polarisation is averaged over about 0.1 eV.", "Moments that are too large can reverse the polarisation's sign, as they do in iron."], "caution": "Some of these results are doubtful; see the notes after them.", "values": {"magnetic_order": "ferromagnetic", "kind_of_order_is_decided_in_this_method": true, "net_moment_μB_per_formula_unit": 4.23, "magnetisation_T": 0.19, "site_moments_μB": {"Ag1": -0.13, "Mn": 4.49, "Au": -0.08, "Br1": -0.05, "Br2": -0.03}, "spin_polarisation_at_fermi_level_percent": 47, "with_spin_orbit": {"sizes_of_spin_moments_μB": {"Mn": 4.49}, "net_spin_moment_μB_per_formula_unit": 4.36}, "without_it_on_the_same_k_points": {"sizes_of_spin_moments_μB": {"Mn": 4.49}, "net_spin_moment_μB_per_formula_unit": 4.25}, "list_of_orders": [{"order": "parallel spins", "energy_meV_per_magnetic_atom": 0}, {"order": "spins opposed in none of the Mn–Mn pairs at 6.98 Å and all at 7.41 Å", "energy_meV_per_magnetic_atom": 4.8}, {"order": "spins opposed in 2/3 of the Mn–Mn pairs at 6.98 Å and 1/3 at 7.41 Å", "energy_meV_per_magnetic_atom": 5.6}, {"order": "spins opposed in 2/3 of the Mn–Mn pairs at 6.98 Å and 2/3 at 7.41 Å", "energy_meV_per_magnetic_atom": 5.7}]}, "structure": {"cell": {"a": 6.983, "c": 18.652}, "sites": [["Ag", "3a", 0, 0, 0], ["Ag", "3a", 0, 0, 0.4138], ["Mn", "3a", 0, 0, 0.6764], ["Au", "3a", 0, 0, 0.2568], ["Br", "9b", 0.0196, 0.7057, 0.5855], ["Br", "9b", 0.0364, 0.3293, 0.7555]], "relaxed_in": "r²SCAN+U+rVV10 (U = 1.7 eV on Mn)", "starting_structure": "a calculated one from the Alexandria database"}, "ground_state": {"method": "r²SCAN+U+rVV10", "program": "dft", "energy_above_hull_meV_per_atom": 86}, "notes_on_the_results": {"notes": ["By their coarse meshes of k-points, the list's energies can be several meV off.", "This is the lowest state found from 15 collinear starts. The list's distances and energies, per Mn, are from rougher runs with fewer k-points, on the structure relaxed from parallel spins. With the two compared states relaxed and with the full k-points, the best other state lies 4.2 meV per Mn higher.", "The electrons with a U may settle in several states, and this is the lowest that a search found in this cell.", "It isn't a half-metal: the minority spin has a gap of 2.35 eV, but the Fermi level lies 0.08 eV below it.", "The crystal comes out as a metal with its U, which suits insulators: a U favours moments, and an order of charges or orbitals that would open a gap can be missed."]}}